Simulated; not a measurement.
{"formula": "KP", "space_group": "P2_12_12_1", "property": "electronic permittivity and Born charges", "method": {"name": "HSE06 perturbation theory, with the ions held, on the structure from r²SCAN+rVV10", "program": "dft", "known_error": "In our tests of HSE06 on 19 crystals without moments, the electronic permittivity was typically 2% from the measured one, and at worst 35% too low."}, "notes": ["The indices and the reflectance, at normal incidence, hold well below the gap and above the vibrations, and the polarisability is by Clausius and Mossotti's relation. A single permittivity is a mean over directions, and the single index and the reflectance follow from the mean electronic permittivity. The principal indices are listed lowest first, and the birefringence is their spread.", "Tensors have x along a and y in the plane of a and b, and a Born tensor is that of the atom at its site's listed position, with a row for each direction of the field. An element's sites are numbered in the structure's order.", "The structure's stability wasn't tested in HSE06.", "The remaining notes are on the crystal's structure and ground state.", "The gap in r²SCAN+rVV10 is typically 20 to 30% too narrow, by our tests."], "caution": "Some of these results are doubtful; see the notes after them.", "values": {"electronic_permittivity": 5.45, "refractive_index": 2.33, "principal_refractive_indices": [2.124, 2.129, 2.701], "birefringence": 0.577, "reflectance_below_the_gap": 0.16, "electronic_polarisability_Å3_per_formula_unit": 7.76, "electronic_permittivity_tensor": [[7.3, 0, 0], [0, 4.53, 0], [0, 0, 4.51]], "born_charges_e": [{"site": "K1", "mean": 1.11, "tensor": [[1.08, -0.01, 0.07], [-0.05, 1.31, -0.16], [-0.06, -0.12, 0.94]]}, {"site": "K2", "mean": 1.14, "tensor": [[1.16, 0.08, 0.04], [-0.03, 0.94, -0.18], [-0.08, -0.15, 1.32]]}, {"site": "P1", "mean": -1.11, "tensor": [[-1.04, 0.05, 0.16], [0.21, -1.32, 0.1], [0.59, 0.12, -0.97]]}, {"site": "P2", "mean": -1.14, "tensor": [[-1.2, 0.13, 0.06], [0.42, -0.92, 0.03], [0.18, 0.05, -1.29]]}]}, "structure": {"cell": {"a": 6.002, "b": 6.465, "c": 11.217}, "sites": [["K", "4a", 0.0995, 0.1185, 0.4146], ["K", "4a", 0.1697, 0.3409, 0.7782], ["P", "4a", 0.0932, 0.5796, 0.5278], ["P", "4a", 0.1705, 0.186, 0.1032]], "relaxed_in": "r²SCAN+rVV10", "starting_structure": "a measured one from the Crystallography Open Database"}, "ground_state": {"method": "r²SCAN+rVV10", "program": "dft", "energy_above_hull_meV_per_atom": 0, "magnetic_order": "none"}, "notes_on_the_results": {"notes": ["Those differ slightly, which adds to the error of any difference between the runs, and can by itself fail a check.", "The field's k-mesh was a little too coarse. So HSE06's response is corrected by two thirds of the change that r²SCAN shows from that mesh to a converged one, since HSE06's electronic permittivity changed by about that share in our tests. Uncorrected, the mean electronic permittivity is 5.34.", "Where the gap without exact exchange is narrow or closed, as it is here, HSE06's electronic permittivity can be far off.", "The remaining notes are on the crystal's structure and ground state.", "Only estimates put some other structures of this formula higher, so one may still be lower. They rest partly on stored DFT results in the DFT code's r²SCAN, shifted by a fit to the scale of the DFT code's r²SCAN+rVV10, and partly on a structure that a learned potential relaxed, and DFT didn't."]}, "run_times": {"this_property": ["HSE06 single point (16 atoms, 18 k-points): 38 s on 16 vCPUs (Intel Xeon).", "HSE06 DFPT permittivity and Born charges with their ground state (16 atoms, 18 k-points): 16 min on 32 vCPUs (Intel Xeon).", "r²SCAN DFPT permittivity and Born charges with their ground state (16 atoms, 18 k-points): 77 s on 16 vCPUs (Intel Xeon).", "r²SCAN DFPT permittivity and Born charges with their ground state (16 atoms, 75 k-points, further k-points of its own for the field's response): 45 s on 16 vCPUs (AMD EPYC).", "Together these used 9.2 vCPU-hours."]}}